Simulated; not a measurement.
{"formula": "Ti5Ir3", "space_group": "P4/mmm", "property": "relaxed structure and formation energy", "method": {"name": "r²SCAN", "program": "dft", "known_error": "On alloys and other crystals with few anions or none in our tests, it missed measured formation enthalpies by 0.05 eV per atom and volumes by 1.5% on average. Its competing phases and elements may have used one too. Put on one zero, their energies agreed within 0.13 meV per atom in nine of ten, but about one magnetic run in fifty ended in another state."}, "notes": ["A learned potential took the relaxation's first steps, and DFT finished it. No distortion of lower symmetry was looked for, except any that an order of spins or orbitals brings, so the crystal may be unstable against one.", "The values with spin–orbit coupling rest on a further run, with no atom moved. All the others leave it out.", "The hull is built from a list of measured and predicted phases of these elements, in the same method. Most of those were relaxed by a learned potential and then loosely by DFT, which in a few left the potential's cell as it was.", "In our tests the cohesive energies of 22 transition metals missed by 0.4 eV per atom on average, and a compound carries its elements' errors in proportion.", "The states at the Fermi level are averaged over about 0.1 eV.", "A label such as Ti1 counts that element's sites, in the structure's order.", "The formation energy is relative to ω-Ti (lower in r²SCAN than its usual form) and fcc Ir."], "values": {"formation_energy_eV_per_atom": -0.807, "energy_above_hull_meV_per_atom": 18, "cohesive_energy_eV_per_atom": 6.41, "band_gap_eV": 0.0, "states_at_fermi_level_per_eV_per_atom": 0.56, "unenhanced_sommerfeld_coefficient_mJ_per_K2_per_mol_of_atoms": 1.31, "density_g_per_cm3": 11.18, "volume_Å3_per_atom": 15.15, "magnetic_order": "none", "formation_energy_with_spin_orbit_eV_per_atom": -0.803, "band_gap_with_spin_orbit_eV": 0.0, "states_at_fermi_level_with_spin_orbit_per_eV_per_atom": 0.58, "dimensions_of_bonding": 3, "is_polar": false, "nearest_neighbours_Å": {"Ti–Ir": 2.67}, "neighbours": {"Ti1": "8 Ir at 2.67 Å and 6 Ti (4 at 3.06 and 2 at 3.18 Å)", "Ti2": "5 Ir (4 at 2.71 and 1 at 3.28 Å) and 9 Ti (4 at 2.75, 4 at 3.06 and 1 at 3.18 Å)", "Ti3": "4 Ir at 2.69 Å and 9 Ti (4 at 2.75, 4 at 3.06 and 1 at 3.18 Å)", "Ir1": "10 Ti (8 at 2.69 and 2 at 3.28 Å) and 4 Ir at 3.06 Å", "Ir2": "8 Ti (4 at 2.67 and 4 at 2.71 Å) and 5 Ir (4 at 3.06 and 1 at 3.12 Å)"}, "lowest_mixture_of_other_formulas": [{"formula": "Ti2Ir", "space_group": "I4/mmm", "share_of_atoms": 0.75, "formation_energy_eV_per_atom": -0.781, "structure_is_by_analogy": true}, {"formula": "TiIr", "space_group": "Cmmm", "share_of_atoms": 0.25, "formation_energy_eV_per_atom": -0.957, "structure_is_from": "OQMD"}], "energy_above_that_mixture_meV_per_atom": 18}, "structure": {"cell": {"a": 3.063, "c": 12.916}, "sites": [["Ti", "1a", 0, 0, 0], ["Ti", "2g", 0, 0, 0.2462], ["Ti", "2h", 0.5, 0.5, 0.3771], ["Ir", "1b", 0, 0, 0.5], ["Ir", "2h", 0.5, 0.5, 0.1207]], "relaxed_in": "r²SCAN", "before_relaxation": {"source": "a calculated one from the Alexandria database", "space_group": "P4/mmm", "cell": {"a": 3.102, "c": 12.757}, "sites": [["Ti", "1a", 0, 0, 0], ["Ti", "2g", 0, 0, 0.2456], ["Ti", "2h", 0.5, 0.5, 0.3763], ["Ir", "1b", 0, 0, 0.5], ["Ir", "2h", 0.5, 0.5, 0.1211]]}}, "notes_on_the_results": {"notes": ["Another structure of this formula, one built by analogy with a form of Hf₅Ir₃, in space group P6_3/mcm, lies 39 meV per atom above the crystal.", "The relaxed crystal is itself among the listed phases, one from Alexandria.", "No lower state came from starting with parallel or opposed spins."]}, "run_times": {"relaxation_and_ground_state": ["The learned potential PET-MAD, first guess at the structure, which DFT may not use (8 atoms): 14 s on 4 vCPUs (AMD EPYC).", "r²SCAN single point, 9 runs: from 7 s (8 atoms, 256 k-points, spin-polarised, light settings) to 26 s (16 atoms, 128 k-points, spin-polarised, light settings) on 4 vCPUs (AMD EPYC), summing to 2.2 min.", "r²SCAN single point (16 atoms, 128 k-points, spin-polarised, light settings): 11 s on 16 vCPUs (AMD EPYC).", "r²SCAN relaxation (8 atoms, 288 k-points, 7 steps): 21 s on 4 vCPUs (AMD EPYC).", "r²SCAN single point with band energies (8 atoms, 507 k-points, bands at 198 k-points): 10 s on 16 vCPUs (AMD EPYC).", "r²SCAN single point with density of states (8 atoms, 200 k-points, 1,600-point k-mesh for the density of states): 15 s on 4 vCPUs (AMD EPYC).", "r²SCAN+SOC single point with density of states (8 atoms, 200 k-points, 1,600-point k-mesh for the density of states): 11 s on 16 vCPUs (AMD EPYC).", "Together these used 21 vCPU-minutes."]}}